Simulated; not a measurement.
{"formula": "Sc4Zn2InGa", "space_group": "R-3m", "property": "orbital make-up of the electronic states", "method": {"name": "r²SCAN, with Löwdin's projections of the states", "program": "our DFT code", "known_error": "In our tests on 61 crystals, our DFT code and VASP agreed within 0.05 eV on a centre and 1 point on a share nine times in ten, but another choice of orbitals often changes a share by 10 to 60% of itself, and typically moves a centre by 0.1 eV, or by 0.3 for an early metal's d and 0.7 for a metal's p."}, "notes": ["Our DFT code projects the states on free atoms' orbitals, made orthogonal by Löwdin's method, and our own script averages over energy, so counts and shares are approximate.", "A shell's centre is the mean energy of the middle 80% of its filled states, over all its element's atoms, and its marks are the means around their 10% and 90% points. Its count includes its share of the bonds, so a formally empty shell has one too.", "In our tests against measurement (in arXiv:1505.05245 and arXiv:2007.11150), r²SCAN put the d states of Zn and Cd 1.6 to 3.2 eV too high.", "Energies are from the Fermi level, and states are counted down to −17 eV. A shell may have gaps between its marks, so its centre is a mean and needn't be a level. Weight in a distant band can pull a mark far out, and the centre too.", "Densities of states are of both spins, and are converged to about 5%, except beside narrow peaks and in dips. Those at the Fermi level are averaged over about 0.1 eV, so beside a steep edge they take in its tail.", "The rest of the states lies in shells that aren't named, such as most elements' outer s, or in no orbital, as between the atoms. Most metals' empty p shells aren't projected on, so their neighbours' counts and shares take in part of that weight.", "The d shell of Sc is wide enough to take in part of the neighbours' states, so its weight in the filled states and at the Fermi level can be too high.", "These states are calculated without spin–orbit coupling, which would split In 5p."], "values": {"filled_shells": {"Sc 3d": {"electrons_per_atom": 2.0, "centre_eV": -1.67, "lower_mark_eV": -5.1, "upper_mark_eV": -0.2}, "Zn 3d": {"electrons_per_atom": 9.9, "centre_eV": -7.39, "lower_mark_eV": -7.5, "upper_mark_eV": -7.3}, "In 5s": {"electrons_per_atom": 1.3, "centre_eV": -6.2, "lower_mark_eV": -7.8, "upper_mark_eV": -3.8}, "In 5p": {"electrons_per_atom": 3.0, "centre_eV": -2.42, "lower_mark_eV": -5.4, "upper_mark_eV": -0.9}, "Ga 4s": {"electrons_per_atom": 1.3, "centre_eV": -6.66, "lower_mark_eV": -7.9, "upper_mark_eV": -4.2}, "Ga 4p": {"electrons_per_atom": 2.9, "centre_eV": -2.29, "lower_mark_eV": -5.0, "upper_mark_eV": -0.9}}, "states_at_the_fermi_level_per_eV_per_atom": 0.68, "mean_states_per_eV_per_atom_in_ranges_from_the_fermi_level": {"−1.5 to 0 eV": 0.55, "−0.3 to 0 eV": 0.69, "0 to 0.3 eV": 0.58, "0 to 1.5 eV": 0.91}, "shares_at_the_fermi_level_percent": {"Sc 3d": 85, "In 5p": 1, "Ga 4p": 1, "Zn 3d": 1, "the rest": 11}, "states_at_the_fermi_level_per_eV_per_atom_of_its_element": {"Sc 3d": 1.17, "Zn 3d": 0.017, "In 5s": 0.014, "In 5p": 0.073, "Ga 4s": 0.015, "Ga 4p": 0.063}}, "structure": {"cell": {"a": 4.792, "c": 23.459}, "sites": [["Sc", "6c", 0, 0, 0.1293], ["Sc", "6c", 0, 0, 0.3796], ["Zn", "6c", 0, 0, 0.2529], ["In", "3a", 0, 0, 0], ["Ga", "3b", 0, 0, 0.5]], "relaxed_in": "r²SCAN", "starting_structure": "a calculated one from the Alexandria database"}, "ground_state": {"method": "r²SCAN", "program": "our DFT code", "energy_above_hull_meV_per_atom": 12, "magnetic_order": "none"}, "notes_on_the_results": {"notes": ["Within 1.5 eV of the Fermi level the density of states, per eV and atom and averaged over about 0.1 eV, is highest (1.52) at +1.10 eV. Within 1.5 eV of the Fermi level it is lowest (0.40) at +0.55 eV."]}, "run_times": {"this_property": ["Our DFT code, r²SCAN single point with density of states (8 atoms, 9×9×9 k-mesh, 16×16×16 k-mesh for the density of states): 26 s on 16 vCPUs (AMD EPYC)."]}}